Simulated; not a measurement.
{"formula": "Y4RuRh2", "space_group": "I4/mmm", "property": "orbital make-up of the electronic states", "method": {"name": "r²SCAN, with Löwdin's projections of the states", "program": "our DFT code", "known_error": "In our tests on 61 crystals, our DFT code and VASP agreed within 0.05 eV on a centre and 1 point on a share nine times in ten, but another choice of orbitals often changes a share by 10 to 60% of itself, and typically moves a centre by 0.1 eV, or by 0.3 for an early metal's d and 0.7 for a metal's p."}, "notes": ["Our DFT code projects the states on free atoms' orbitals, made orthogonal by Löwdin's method, and our own script averages over energy, so counts and shares are approximate.", "A shell's centre is the mean energy of the middle 80% of its filled states, over all its element's atoms, and its marks are the means around their 10% and 90% points. Its count includes its share of the bonds, so a formally empty shell has one too.", "Energies are from the Fermi level, and states are counted down to −12 eV, or −17 for Y 4d. A shell may have gaps between its marks, so its centre is a mean and needn't be a level. Weight in a distant band can pull a mark far out, and the centre too.", "Densities of states are of both spins, and are converged to about 5%, except beside narrow peaks and in dips. Those at the Fermi level are averaged over about 0.1 eV, so beside a steep edge they take in its tail.", "The rest of the states lies in shells that aren't named, such as most elements' outer s, or in no orbital, as between the atoms. Most metals' empty p shells aren't projected on, so their neighbours' counts and shares take in part of that weight.", "The d shell of Y is wide enough to take in part of the neighbours' states, so its weight in the filled states and at the Fermi level can be too high."], "values": {"filled_shells": {"Y 4d": {"electrons_per_atom": 2.0, "centre_eV": -2.14, "lower_mark_eV": -3.4, "upper_mark_eV": -0.5}, "Ru 4d": {"electrons_per_atom": 7.6, "centre_eV": -1.76, "lower_mark_eV": -2.9, "upper_mark_eV": -1.0}, "Rh 4d": {"electrons_per_atom": 8.4, "centre_eV": -2.53, "lower_mark_eV": -3.3, "upper_mark_eV": -1.6}}, "states_at_the_fermi_level_per_eV_per_atom": 0.53, "mean_states_per_eV_per_atom_in_ranges_from_the_fermi_level": {"−1.5 to 0 eV": 0.73, "−0.3 to 0 eV": 0.46, "0 to 0.3 eV": 0.62, "0 to 1.5 eV": 0.7}, "shares_at_the_fermi_level_percent": {"Y 4d": 53, "Rh 4d": 18, "Ru 4d": 9, "the rest": 20}, "states_at_the_fermi_level_per_eV_per_atom_of_its_element": {"Y 4d": 0.49, "Ru 4d": 0.35, "Rh 4d": 0.33}}, "structure": {"cell": {"a": 6.786, "c": 6.85}, "sites": [["Y", "8f", 0.25, 0.25, 0.25], ["Ru", "2a", 0, 0, 0], ["Rh", "4c", 0, 0.5, 0]], "relaxed_in": "r²SCAN", "starting_structure": "a calculated one from the Alexandria database"}, "ground_state": {"method": "r²SCAN", "program": "our DFT code", "energy_above_hull_meV_per_atom": 70, "magnetic_order": "none"}, "notes_on_the_results": {"notes": ["Within 1.5 eV of the Fermi level the density of states, per eV and atom and averaged over about 0.1 eV, is highest (1.18) at −1.20 eV. Within 1.5 eV of the Fermi level it is lowest (0.45) at −0.20 eV."]}, "run_times": {"this_property": ["Our DFT code, r²SCAN single point with density of states (7 atoms, 8×8×8 k-mesh, 14×14×14 k-mesh for the density of states): 15 s on 16 vCPUs (AMD EPYC)."]}}